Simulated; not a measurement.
{"formula": "K2Ag2TiS4", "space_group": "C222", "property": "relaxed structure and formation energy", "method": {"name": "r²SCAN+rVV10", "program": "dft"}, "notes": ["A learned potential took the relaxation's first steps, and DFT finished it. No distortion of lower symmetry was looked for, except any that an order of spins or orbitals brings, so the crystal may be unstable against one.", "The hull is built from a list of measured and predicted phases of these elements, in the same method. Most of those were relaxed by a learned potential and then loosely by DFT, which in a few left the potential's cell as it was.", "In our tests the cohesive energies of 22 transition metals missed by 0.4 eV per atom on average, and a compound carries its elements' errors in proportion.", "A label such as Ag1 counts that element's sites, in the structure's order.", "The formation energy is relative to bcc K, fcc Ag, ω-Ti (lower in r²SCAN+rVV10 than its usual form) and orthorhombic S₈.", "r²SCAN+rVV10 puts Cu's and Ag's filled d levels too high, so such a compound's gap is typically 0.6 to 1.1 eV too narrow, and can close."], "structure": {"cell": {"a": 5.891, "b": 12.832, "c": 5.855}, "sites": [["K", "4k", 0.25, 0.25, 0.2634], ["Ag", "2a", 0, 0, 0], ["Ag", "2c", 0.5, 0, 0.5], ["Ti", "2b", 0, 0.5, 0], ["S", "8l", 0.2182, 0.39, 0.7818]], "relaxed_in": "r²SCAN+rVV10", "before_relaxation": {"source": "a guess, made by putting other elements into a structure that a learned potential had relaxed, and scaling its cell", "space_group": "C222", "cell": {"a": 5.999, "b": 13.228, "c": 5.991}, "sites": [["K", "4k", 0.25, 0.25, 0.2542], ["Ag", "2a", 0, 0, 0], ["Ag", "2c", 0.5, 0, 0.5], ["Ti", "2b", 0, 0.5, 0], ["S", "8l", 0.2268, 0.3909, 0.7728]]}}, "values": {"formation_energy_eV_per_atom": -1.129, "energy_above_hull_meV_per_atom": 0, "cohesive_energy_eV_per_atom": 3.95, "band_gap_eV": 1.78, "gap_is_direct": false, "least_direct_gap_eV": 2.09, "density_g_per_cm3": 3.53, "volume_Å3_per_atom": 24.59, "magnetic_order": "none", "dimensions_of_bonding": 3, "is_polar": false, "nearest_neighbours_Å": {"Ti–S": 2.3, "Ag–S": 2.52, "K–S": 3.3}, "neighbours": {"K": "8 S at 3.30 to 3.62 Å [distorted KS₈ cube]", "Ag1": "4 S at 2.53 Å and 2 Ti at 2.95 Å [AgS₄ tetrahedron, angles 98 to 119°]", "Ag2": "4 S at 2.52 Å and 2 Ti at 2.93 Å [AgS₄ tetrahedron, angles 98 to 119°]", "Ti": "4 S at 2.30 Å and 4 Ag (2 at 2.93 and 2 at 2.95 Å) [TiS₄ tetrahedron, angles 104 to 112°]", "S": "1 Ti at 2.30 Å, 2 Ag at 2.52 and 2.53 Å and 4 K at 3.30 to 3.62 Å"}, "shortest_distances_of_other_pairs_Å": {"K–Ag": 3.79, "K–Ti": 3.85}, "lowest_mixture_of_other_formulas": [{"formula": "K2TiS3", "space_group": "C2/c", "share_of_atoms": 0.499, "formation_energy_eV_per_atom": -1.601, "structure_is_from": "the Materials Project"}, {"formula": "KAg5S3", "space_group": "P-62c", "share_of_atoms": 0.4, "formation_energy_eV_per_atom": -0.383, "structure_is_from": "the Materials Project"}, {"formula": "KTi3S6", "space_group": "R-3", "share_of_atoms": 0.086, "formation_energy_eV_per_atom": -1.621, "structure_is_by_analogy": true}, {"formula": "K4Ti3S14", "space_group": "C2/c", "share_of_atoms": 0.015, "formation_energy_eV_per_atom": -1.174, "structure_is_from": "the Materials Project"}], "energy_above_that_mixture_meV_per_atom": -19}, "notes_on_the_results": {"notes": ["Through its 4 S, each Ag shares edges with 2 Ti, and corners with 4 Ag (Ag–S–Ag 111°). Through its 4 S, Ti shares edges with 4 Ag. That count leaves out K.", "Another structure of this formula, one from OQMD in space group P4_2/mcm, lies 4 meV per atom above the crystal, which counts as a tie, and has nearly the same volume.", "No moments survive from a start with parallel spins.", "The band gap is indirect, from the zone-boundary point k = (0.5, 0.5, 0.5) to the zone-boundary point k = (0, 1, 0). The least direct gap lies at the zone-boundary point k = (0, 0, 0.5). Here k is in the reciprocal axes of the conventional cell."], "on_the_method": {"known_error": "On compounds with a large volume per atom in our tests, it missed measured formation enthalpies by 0.06 eV per atom and volumes by 1.7% on average. Its competing phases and elements may have used any of our builds. Put on one zero, their energies agreed within 0.13 meV per atom in nine of ten, but about one magnetic run in fifty ended in another state."}}, "run_times": {"relaxation_and_ground_state": ["The learned potential PET-MAD, first guess at the structure, which DFT may not use (9 atoms): 8 s on 4 vCPUs (AMD EPYC).", "r²SCAN+rVV10 single point, 2 runs (9 atoms): 24 s (200 k-points) and 25 s (48 k-points, spin-polarised) on 4 vCPUs (Intel Xeon).", "r²SCAN+rVV10 relaxation (9 atoms, 48 k-points, 5 steps): 23 s on 4 vCPUs (Intel Xeon).", "r²SCAN+rVV10 single point with band energies, 2 runs (9 atoms, 48 k-points): 14 s (bands at 13 k-points) and 27 s (bands at 59 k-points) on 4 vCPUs (Intel Xeon).", "Together these used 8.1 vCPU-minutes."]}}